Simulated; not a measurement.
{"formula": "C8H14N18", "space_group": "P2_1/c", "property": "relaxed structure and formation energy", "method": {"name": "r²SCAN+rVV10", "program": "dft", "known_error": "On molecular and organic crystals with hydrogen in our tests, none with a Hubbard U, it put 14 formation energies 0.1 eV per atom below their measured enthalpies, and made volumes 5% too small, on average. Its competing phases and elements may have used any of our builds. Put on one zero, their energies agreed within 0.13 meV per atom in nine of ten, but about one magnetic run in fifty ended in another state."}, "notes": ["The hull is built from a list of measured and predicted phases of these elements, in the same method. Most of those were relaxed by a learned potential and then loosely by DFT, which in a few left the potential's cell as it was.", "The formation energy leaves out zero-point energy, which matters with so much hydrogen, and in our tests those of compounds rich in N–H bonds lay 0.06 to 0.19 eV per atom below their measured enthalpies.", "The cohesive energy is relative to free atoms, and not to free molecules.", "An organic compound can lie far above the hull and still keep, since its bonds change only over high barriers.", "The groups are judged by their atoms' distances, and leave out bonds to metals.", "A label such as C1 counts that element's sites, in the structure's order.", "The formation energy is relative to graphite, H₂ molecules and N₂ molecules.", "Our list of phases has no other structure of this formula, so none was compared.", "In a crystal of molecules, the gap in r²SCAN+rVV10 was typically 35 to 45% narrower than by G₀W₀ in our tests."], "values": {"formation_energy_eV_per_atom": 0.167, "energy_above_hull_meV_per_atom": 374, "cohesive_energy_eV_per_atom": 4.35, "band_gap_eV": 2.23, "gap_is_direct": false, "least_direct_gap_eV": 2.27, "density_g_per_cm3": 1.62, "volume_Å3_per_atom": 9.3, "magnetic_order": "none", "covalent_groups_of_non_metals_per_formula_unit": {"C3H7N4": 2, "C2N10": 1}, "dimensions_of_bonding": 0, "is_polar": false, "nearest_neighbours_Å": {"H–N": 1.03, "C–H": 1.08, "N–N": 1.26, "C–N": 1.34}, "neighbours": {"C1": "3 H at 1.09 Å and 1 N at 1.45 Å", "C2": "3 N (2 at 1.34 and 1 at 1.38 Å)", "C3 and C4": "1 H at 1.08 Å, 1 N at 1.34 to 1.35 Å and 1 C at 1.37 Å (N–C–C 105 to 106°)", "H1 and H5": "1 N at 1.03 to 1.04 Å, facing 1 N at 1.85 to 1.95 Å (N–H···N 168 to 173°)", "H2, H3, H4, H6 and H7": "1 C at 1.08 to 1.09 Å", "N1, N8 and N9": "2 N at 1.31 to 1.33 Å (103 to 110° apart)", "N2, N6 and N7": "1 N at 1.26 to 1.33 Å and 1 C at 1.34 to 1.38 Å (N–N–C 104 to 114°)", "N3": "1 N at 1.33 Å and 2 C at 1.34 and 1.45 Å", "N4": "2 H at 1.03 and 1.04 Å (109° apart) and 1 N at 1.37 Å", "N5": "2 N at 1.31 and 1.37 Å and 1 C at 1.35 Å"}, "lowest_mixture_of_other_formulas": [{"formula": "C3H6N6", "space_group": "P2_1/c", "share_of_atoms": 0.875, "formation_energy_eV_per_atom": -0.23}, {"formula": "N2", "space_group": "P4_2/mnm", "share_of_atoms": 0.1, "formation_energy_eV_per_atom": -0.047, "structure_is_from": "the Materials Project"}, {"formula": "C", "share_of_atoms": 0.025}], "energy_above_that_mixture_meV_per_atom": 374}, "measured": ["Measured at 133 K: a = 5.681 Å, b = 7.222 Å, c = 19.096 Å and β = 97.78° (Lin et al., Journal of Materials Chemistry, 2012; COD 7207300). The relaxed volume is 4.2% smaller. In the measured cell, the relaxed fractional coordinates put every atom but H within 0.07 Å of its measured place, and every H within 0.22 Å. A measured place of H is often rough, above all where it was found with X-rays, which hardly see H and put it too near the atom that it is bonded to.", "Measured: volume 9.83 Å³/atom (200 K, diffraction)."], "structure": {"cell": {"a": 5.664, "b": 6.965, "c": 19.045, "beta": 98.02}, "sites": [["C", "4e", 0.0159, 0.0413, 0.4078], ["C", "4e", 0.2416, 0.6137, 0.4712], ["C", "4e", 0.3687, 0.1249, 0.3478], ["C", "4e", 0.4183, 0.1003, 0.2799], ["H", "4e", 0.0219, 0.5224, 0.6528], ["H", "4e", 0.0847, 0.0921, 0.5944], ["H", "4e", 0.1046, 0.6635, 0.0946], ["H", "4e", 0.1438, 0.0495, 0.456], ["H", "4e", 0.3148, 0.0162, 0.1513], ["H", "4e", 0.4303, 0.6352, 0.2461], ["H", "4e", 0.4681, 0.185, 0.3955], ["N", "4e", 0.0572, 0.5212, 0.7857], ["N", "4e", 0.0832, 0.552, 0.5152], ["N", "4e", 0.1504, 0.0497, 0.3483], ["N", "4e", 0.193, 0.5552, 0.677], ["N", "4e", 0.2225, 0.0123, 0.2453], ["N", "4e", 0.2488, 0.5691, 0.4029], ["N", "4e", 0.4201, 0.7325, 0.4963], ["N", "4e", 0.4372, 0.6628, 0.3864], ["N", "4e", 0.4599, 0.2387, 0.5575]], "relaxed_in": "r²SCAN+rVV10", "before_relaxation": {"source": "a measured one from the Crystallography Open Database", "space_group": "P2_1/c", "cell": {"a": 5.681, "b": 7.222, "c": 19.096, "beta": 97.78}, "sites": [["C", "4e", 0.0147, 0.041, 0.4086], ["C", "4e", 0.2408, 0.6137, 0.4708], ["C", "4e", 0.361, 0.131, 0.3469], ["C", "4e", 0.4116, 0.1065, 0.2798], ["H", "4e", 0.05, 0.52, 0.6558], ["H", "4e", 0.0801, 0.0728, 0.5949], ["H", "4e", 0.0908, 0.6484, 0.0919], ["H", "4e", 0.1251, 0.0399, 0.4527], ["H", "4e", 0.305, 0.005, 0.152], ["H", "4e", 0.4505, 0.6459, 0.2391], ["H", "4e", 0.4567, 0.1917, 0.3847], ["N", "4e", 0.0601, 0.5227, 0.7868], ["N", "4e", 0.0805, 0.5514, 0.5156], ["N", "4e", 0.1489, 0.0521, 0.3487], ["N", "4e", 0.1959, 0.5569, 0.6777], ["N", "4e", 0.2234, 0.014, 0.2462], ["N", "4e", 0.2452, 0.5731, 0.4025], ["N", "4e", 0.4162, 0.7278, 0.4967], ["N", "4e", 0.4337, 0.6671, 0.3859], ["N", "4e", 0.4636, 0.2406, 0.5577]]}}, "notes_on_the_results": {"notes": ["DFT reaches this structure both by itself and after a learned potential has taken the relaxation's first steps. No distortion of lower symmetry was looked for, except any that an order of spins or orbitals brings, so the crystal may be unstable against one.", "The strongest bonds, judged by their lengths, form separate C₃H₇N₄ and C₂N₁₀ groups, and the shortest contact between those is H–N at 1.85 Å. Between atoms other than H it is N–N at 2.87 Å.", "No moments survive from a start with parallel spins.", "The band gap is indirect, from a point near k = (0.19, 0.22, −0.36) to a point near k = (0, 0.34, 0). At their nearest, the two edges' k-points lie 0.26 Å⁻¹ apart. The least direct gap lies at a point near k = (0.07, 0.29, 0.25). Here k is in the reciprocal axes of the conventional cell."]}, "run_times": {"relaxation_and_ground_state": ["The learned potential PET-MAD, first guess at the structure, which DFT may not use (80 atoms): 30 s on 4 vCPUs (Intel Xeon).", "r²SCAN+rVV10 single point, 2 runs (80 atoms, 12 k-points, spin-polarised): 7 to 20 s each on 16 vCPUs.", "r²SCAN+rVV10 relaxation, 4 runs (80 atoms): from 16 s (12 k-points, 3 steps) to 47 s (12 k-points, 15 steps) on 16 vCPUs (Intel Xeon), summing to 1.8 min.", "r²SCAN+rVV10 single point with band energies, 3 runs (80 atoms, 16 k-points): from 11 s (bands at 15 k-points) to 34 s (bands at 56 k-points) on 16 vCPUs (Intel Xeon), summing to 70 s.", "Together these used 56 vCPU-minutes."]}}